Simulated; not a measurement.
{"material": "amorphous Ta₆₇Ge₂₀Nb₁₃ oxide", "family": "optical oxide films and glasses", "design": {"base": "Ta", "second": "Ge", "second_percent": 20, "third": "Nb", "third_percent": 13, "fourth": null, "fourth_percent": 0}, "nominal_atomic_percent": {"Ge": 5.88, "Nb": 3.82, "O": 70.59, "Ta": 19.71}, "method": "One cell of this glass, which learned potentials quenched from the melt and DFT then relaxed. One cell's values scatter about the glass's. Springs kept the hot anions from pairing. So fast a quench leaves more disorder than a real glass has, and the composition may really crystallise or unmix. VASP then calculated the cells in r²SCAN+rVV10 at one k-point, without spin. A cell counts as relaxed if no force is over 0.15 eV/Å. A learned potential proposes how the ions follow a strain or a field, and directions in which it slides are pinned. That can leave one cell's modulus a fifth too high. The moduli are Voigt's averages, an upper bound. Neighbours are counted within 1.32 times the cation's usual distance to its three nearest anions, and their means are over the cations. The mean bond length averages each kind of bond's median. The formation energy is from the elements' crystals and molecules, whose runs had their own cutoff and k-meshes, with no correction. The electrons' responses are plain r²SCAN's. The spectrum is of independent electrons on a finer mesh, with the empty bands raised by HSE06's shift. Tauc's line is fitted where α is 30,000 to 200,000 per cm, and no gap is given where it ends well below the cells' lowest transitions. The index is at 633 nm, from ε∞ in a finite field, with that spectrum's dispersion.", "check_against_measurements": {"summary": "Against measurements on dense films and bulk glasses of oxides and oxynitrides, this method's mean error, and its root-mean-square error in a change, were: density 1% low and 5% (45 cases); Young's modulus 18% low and 21% (29 cases); index 1% high and 3% (34 cases); dielectric constant κ 3% low and 37% (76 cases); Tauc gap 13% low and 23% (31 cases, and 1 with no value). Over amorphous materials of all sorts, they were 1% high and 2% for 50 bond lengths, and 1% high and 13% for 53 coordination numbers. No formation energy or thermal conductivity was compared.", "properties": {"density": {"bar": "met", "least_change_taken_as_resolved": "12%"}, "Young's modulus": {"bar": "missed, with an error in a change of 21% (23% among films), against a bar of 11% and 64% for predicting no change", "least_change_taken_as_resolved": "26%"}, "refractive index": {"bar": "missed, with an error in a change of 4.1% among films, against a bar of 3.5% and 19% for predicting no change", "least_change_taken_as_resolved": "7%"}, "dielectric constant κ": {"bar": "missed, with an error in a change of 37% (45% among films), against a bar of 15% and 90% for predicting no change", "least_change_taken_as_resolved": "57%"}, "Tauc gap": {"bar": "missed, with an error in a change of 23%, against a bar of 9% and 39% for predicting no change", "least_change_taken_as_resolved": "26%"}, "mean bond length": {"bar": "missed, with an error in a change of 2.7% among films, against a bar of 2% and 22% for predicting no change", "least_change_taken_as_resolved": "4%"}, "mean coordination number": {"bar": "missed, with an error in a change of 13% (15% among films), against a bar of 10% and 69% for predicting no change", "least_change_taken_as_resolved": "17%"}}}, "atoms_in_the_cell": {"Ge": 6, "Nb": 4, "O": 72, "Ta": 20}, "density_g_per_cm3": 6.582, "youngs_modulus_gpa": 88.333, "mean_coordination": 5.2, "mean_bond_length_angstrom": 1.916, "formation_energy_ev_per_atom": -2.784, "bulk_modulus_gpa": 67.591, "shear_modulus_gpa": 34.446, "failures": [], "structure_from_the_learned_potential": {"cubic_cell_side_angstrom": 11.288, "positions_angstrom": {"Ge": [[0.38, 4.473, 0.22], [7.616, 0.012, 8.064], [2.725, 10.797, 6.989], [2.629, 10.727, 3.859], [5.596, 3.211, 2.581], [5.268, 11.196, 2.217]], "Nb": [[8.691, 4.052, 4.061], [0.971, 2.578, 7.417], [7.862, 6.714, 6.426], [6.723, 0.2, 4.917]], "O": [[4.049, 3.648, 6.981], [1.562, 0.85, 7.625], [8.201, 7.666, 9.241], [3.559, 5.589, 8.865], [10.318, 3.511, 0.665], [5.899, 7.377, 10.998], [8.307, 5.846, 4.858], [5.741, 1.367, 3.193], [8.359, 3.437, 9.711], [0.829, 0.925, 1.021], [10.038, 10.406, 2.409], [4.06, 9.583, 6.62], [9.354, 7.746, 6.6], [4.709, 2.651, 9.326], [0.72, 5.856, 1.272], [1.471, 9.51, 7.033], [6.934, 3.381, 3.988], [7.358, 7.567, 1.933], [0.949, 6.64, 7.516], [10.581, 10.287, 10.925], [9.82, 7.738, 0.189], [6.572, 3.657, 7.406], [0.51, 7.315, 5.215], [10.946, 4.735, 3.979], [7.965, 9.732, 10.992], [3.252, 9.146, 4.047], [5.78, 1.524, 5.816], [6.521, 0.294, 9.48], [4.313, 3.543, 4.155], [11.185, 1.193, 4.993], [6.833, 3.118, 1.244], [3.777, 6.901, 5.547], [3.428, 0.232, 2.444], [2.772, 0.32, 5.372], [3.802, 0.006, 8.399], [1.693, 9.371, 0.596], [3.025, 1.043, 10.904], [6.16, 6.168, 8.146], [1.841, 3.517, 0.242], [5.304, 5.073, 2.475], [1.179, 3.354, 5.731], [1.599, 2.555, 2.89], [10.846, 8.497, 8.692], [6.941, 10.609, 6.589], [5.975, 4.694, 10.192], [3.634, 7.063, 1.155], [6.464, 7.928, 5.913], [8.167, 1.552, 7.554], [2.383, 5.602, 3.664], [5.029, 9.462, 1.591], [5.638, 10.206, 4.118], [4.163, 2.758, 1.567], [10.578, 9.689, 5.51], [1.802, 3.77, 8.509], [8.905, 10.315, 8.611], [5.685, 5.266, 5.397], [9.8, 2.624, 3.33], [8.559, 0.254, 4.486], [1.199, 7.907, 2.574], [8.67, 4.842, 2.149], [9.012, 3.456, 5.8], [5.092, 7.347, 3.467], [10.517, 2.871, 7.963], [8.553, 5.321, 7.661], [8.264, 5.567, 11.16], [8.591, 1.506, 0.171], [1.784, 7.067, 10.273], [0.963, 10.682, 3.293], [10.095, 7.021, 2.945], [5.408, 0.462, 0.352], [0.113, 5.099, 9.916], [7.106, 10.967, 1.985]], "Ta": [[4.669, 8.489, 5.272], [2.517, 2.044, 1.183], [5.435, 7.707, 1.602], [9.492, 8.981, 9.916], [5.41, 3.398, 5.786], [7.383, 0.094, 0.2], [4.541, 0.923, 9.812], [0.268, 2.884, 4.094], [0.618, 6.447, 3.633], [5.073, 4.507, 8.565], [0.257, 10.511, 1.197], [8.633, 3.402, 7.803], [4.281, 5.595, 4.06], [1.639, 5.73, 8.92], [10.373, 10.953, 4.234], [6.988, 6.38, 9.896], [1.885, 7.498, 0.832], [8.954, 6.714, 1.542], [8.423, 3.514, 0.339], [0.025, 8.327, 6.838]]}}, "structure_relaxed_by_dft": {"cubic_cell_side_angstrom": 11.207, "positions_angstrom": {"Ge": [[0.235, 4.584, 11.156], [7.808, 0.235, 8.372], [2.983, 10.674, 7.118], [2.671, 10.648, 3.996], [5.102, 3.272, 1.913], [5.224, 0.008, 2.453]], "Nb": [[8.351, 4.349, 3.978], [1.02, 2.328, 7.604], [7.889, 6.958, 6.542], [6.707, 10.521, 5.548]], "O": [[4.178, 2.583, 6.711], [1.714, 0.629, 7.86], [8.193, 7.806, 9.314], [3.653, 5.438, 7.891], [9.82, 4.544, 0.587], [5.673, 7.539, 10.818], [7.946, 5.987, 4.905], [5.281, 1.885, 3.062], [8.302, 3.447, 9.516], [0.91, 0.427, 1.337], [10.034, 9.751, 2.704], [4.408, 9.66, 6.456], [9.421, 7.938, 6.628], [4.631, 2.665, 9.224], [1.102, 5.643, 1.035], [1.916, 9.236, 7.205], [6.919, 3.317, 4.346], [7.41, 7.515, 1.829], [0.982, 6.572, 7.216], [10.64, 9.93, 0.052], [9.831, 7.476, 0.176], [6.714, 3.494, 7.207], [0.374, 7.741, 4.998], [0.287, 4.876, 4.45], [8.019, 9.863, 11.206], [3.114, 8.962, 4.055], [6.035, 1.04, 5.54], [6.7, 0.687, 9.728], [3.674, 3.556, 4.137], [10.511, 1.223, 4.446], [6.292, 3.151, 0.605], [3.892, 6.805, 5.612], [3.383, 0.231, 2.562], [2.849, 0.316, 5.496], [4.083, 11.062, 8.532], [1.982, 9.164, 0.448], [2.922, 1.015, 10.814], [6.335, 7.026, 7.705], [0.874, 2.956, 0.012], [5.211, 4.896, 2.566], [1.08, 2.713, 5.823], [1.343, 2.601, 2.825], [10.897, 8.527, 8.779], [6.924, 10.283, 7.42], [5.831, 4.938, 9.314], [3.758, 6.933, 1.245], [6.621, 8.438, 5.467], [8.298, 1.526, 7.358], [2.442, 6.011, 3.534], [5.129, 9.473, 1.664], [5.407, 10.232, 4.046], [3.549, 3.062, 1.181], [10.875, 10.059, 6.079], [1.978, 3.663, 8.446], [9.194, 10.62, 8.986], [5.176, 4.676, 5.706], [9.757, 3.335, 3.129], [8.41, 10.629, 4.857], [0.886, 7.888, 2.167], [7.9, 4.726, 2.102], [9.287, 3.649, 5.669], [5.144, 7.18, 3.45], [10.487, 2.795, 8.044], [8.498, 5.437, 7.551], [7.741, 5.664, 10.956], [8.633, 1.785, 0.473], [2.334, 6.818, 9.97], [0.98, 10.43, 3.585], [9.966, 6.345, 2.878], [5.368, 0.532, 0.541], [0.257, 5.214, 9.558], [7.045, 0.095, 2.265]], "Ta": [[4.648, 8.396, 5.074], [2.016, 1.926, 1.076], [5.515, 7.731, 1.583], [9.5, 9.004, 10.01], [5.15, 2.73, 5.084], [7.415, 0.319, 0.453], [4.559, 0.971, 9.92], [0.111, 2.994, 4.138], [0.578, 6.567, 3.638], [4.982, 4.033, 7.816], [0.449, 9.827, 1.579], [8.668, 3.44, 7.482], [4.132, 5.466, 4.155], [1.873, 5.653, 8.53], [10.286, 10.623, 4.401], [6.682, 6.607, 9.568], [2.106, 7.3, 0.59], [8.855, 6.413, 1.34], [8.081, 3.631, 0.118], [0.232, 8.412, 6.957]]}}, "run_times": ["melt and quench on the learned potential PET-MAD-S 1.6 (with VASP's single points, to correct its pressure), 6 runs (102 atoms): 7,644 to 14,296 s each on 4 vCPUs (AMD EPYC).", "r²SCAN+rVV10 relaxation in VASP, 6 runs (102 atoms): 1,503 to 3,770 s each on 16 vCPUs (AMD EPYC, Intel Xeon).", "r²SCAN response to a field in VASP, 4 runs (102 atoms): 3,195 to 5,313 s each on 16 vCPUs (AMD EPYC).", "r²SCAN+rVV10 force constants in VASP, 4 runs (102 atoms): 1,310 to 1,929 s each on 16 vCPUs (AMD EPYC, Intel Xeon).", "r²SCAN+rVV10 elastic constants in VASP, 6 runs (102 atoms): 1,465 to 3,449 s each on 16 vCPUs (AMD EPYC, Intel Xeon).", "HSE06 levels in VASP, 4 runs (102 atoms): 343 to 460 s each on 16 vCPUs (AMD EPYC).", "r²SCAN optical spectrum in VASP, 4 runs (102 atoms): 745 to 1,693 s each on 16 vCPUs (AMD EPYC).", "r²SCAN response to a field in VASP (again, by damped steps, as the Born charges had missed their sum rule) (102 atoms): 5,935 s on 16 vCPUs (AMD EPYC)."]}